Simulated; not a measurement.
{"formula": "KPuN2", "space_group": "R-3m", "property": "orbital make-up of the electronic states", "method": {"name": "r²SCAN, with Löwdin's projections of the states", "program": "our DFT code", "known_error": "In our tests on 61 crystals, our DFT code and VASP agreed within 0.05 eV on a centre and 1 point on a share nine times in ten, but another choice of orbitals often changes a share by 10 to 60% of itself, and typically moves a centre by 0.1 eV, or by 0.3 for an early metal's d and 0.7 for a metal's p."}, "notes": ["Our DFT code projects the states on free atoms' orbitals, made orthogonal by Löwdin's method, and our own script averages over energy, so counts and shares are approximate.", "A shell's centre is the mean energy of the middle 80% of its filled states, over all its element's atoms, and its marks are the means around their 10% and 90% points. Its count includes its share of the bonds, so a formally empty shell has one too.", "What a shell has below the lowest energy that is counted, as in the 2s bands of N, O and F, is left out, so its count can be short.", "Energies are from the Fermi level, and states are counted down to −12 eV, or −17 for K 3p. A shell may have gaps between its marks, so its centre is a mean and needn't be a level. Weight in a distant band can pull a mark far out, and the centre too.", "In reality the 5f states of Pu are much changed by spin–orbit coupling and by correlation, which are left out, so their figures are only a rough guide.", "Densities of states are of both spins, and are converged to about 5%, except beside narrow peaks and in dips. Those at the Fermi level are averaged over about 0.1 eV, so beside a steep edge they take in its tail.", "The empty d shell of K isn't projected on, though those of Ca, Sr and Ba are. So the other atoms' figures take in part of that weight, and can read up to about a fifth higher than they would beside one of those three.", "The rest of the states lies in shells that aren't named, such as most elements' outer s, or in no orbital, as between the atoms. Most metals' empty p shells aren't projected on, so their neighbours' counts and shares take in part of that weight.", "The d shell of Pu is wide enough to take in part of the neighbours' states, so its weight in the filled states and at the Fermi level can be too high.", "The remaining notes are on the crystal's structure and ground state.", "A partly filled 5f shell has several states in r²SCAN, and a calculation can end in one that is up to 0.1 eV per atom above the lowest, with another gap and another ranking of the magnetic orders. In our tests, r²SCAN's volumes for metals with moments on plutonium ran from 6% too small to 10% too large.", "The ground state's moments on plutonium are the spins alone, without the orbital moments that spin–orbit coupling brings. The real moments on plutonium, and their order, may be quite different, and in many such metals they vanish.", "DFT can miss strong correlation in the 5f bands of plutonium, so the real states at the Fermi level may be quite different.", "The ground state's two gaps alone don't show whether spin–orbit coupling has inverted the bands.", "r²SCAN can give a metal moments that are too large, or that the real one lacks, and can choose the wrong order."], "caution": "The crystal's structure or ground state is in some doubt; see the notes after the results.", "structure": {"cell": {"a": 3.498, "c": 19.112}, "sites": [["K", "3a", 0, 0, 0], ["Pu", "3b", 0, 0, 0.5], ["N", "6c", 0, 0, 0.2211]], "relaxed_in": "r²SCAN", "starting_structure": "a calculated one, made by putting other elements into a structure from the Materials Project or the Crystallography Open Database and relaxing it with the learned potential PET-OMat"}, "values": {"filled_shells": {"K 3p": {"electrons_per_atom": 6.0, "centre_eV": -14.89, "lower_mark_eV": -15.3, "upper_mark_eV": -14.5}, "Pu 6d": {"electrons_per_atom": 1.7, "centre_eV": -3.16, "lower_mark_eV": -4.2, "upper_mark_eV": -1.8}, "Pu 5f": {"electrons_per_atom": 4.9, "centre_eV": -1.76, "lower_mark_eV": -3.0, "upper_mark_eV": -0.7}, "N 2p": {"electrons_per_atom": 3.8, "centre_eV": -2.66, "lower_mark_eV": -3.9, "upper_mark_eV": -1.4}}, "states_at_the_fermi_level_per_eV_per_atom": 0.36, "mean_states_per_eV_per_atom_in_ranges_from_the_fermi_level": {"−1.5 to 0 eV": 0.52, "−0.3 to 0 eV": 0.23, "0 to 0.3 eV": 0.5, "0 to 1.5 eV": 0.7}, "shares_at_the_fermi_level_percent": {"Pu 5f": 72, "N 2p": 18, "Pu 6d": 5, "the rest": 4}, "states_at_the_fermi_level_per_eV_per_atom_of_its_element": {"Pu 6d": 0.067, "Pu 5f": 1.03, "N 2p": 0.13}}, "ground_state": {"method": "r²SCAN", "program": "our DFT code", "energy_above_hull_meV_per_atom": 0, "magnetic_order": "ferromagnetic", "kind_of_order_is_decided_in_this_method": false}, "notes_on_the_results": {"notes": ["Within 1.5 eV of the Fermi level the density of states, per eV and atom and averaged over about 0.1 eV, is highest (1.96) at +1.45 eV. Within 1.5 eV of the Fermi level it is lowest (0.19) at −0.40 eV.", "The remaining notes are on the crystal's structure and ground state.", "The magnetic order is undecided, since the lowest states are too close to rank with confidence."]}, "run_times": {"this_property": ["Our DFT code, r²SCAN single point with density of states (4 atoms, 12×12×12 k-mesh, 22×22×22 k-mesh for the density of states, spin-polarised): 63 s on 16 vCPUs (Intel Xeon)."]}}